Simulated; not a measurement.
{"formula": "Si2O3(OH)2", "space_group": "C2", "property": "electric field gradients and quadrupole couplings", "method": {"name": "r²SCAN+rVV10", "program": "dft", "known_error": "In our tests on 74 crystals, 83 quadrupole couplings of various elements lay typically 10% from the measured ones, and within 25% four times in five, though small ones can be far off."}, "notes": ["The gradients are for atoms at rest. Vzz is the tensor's principal value of largest size. A coupling is the size of eQVzz/h, for the isotope's tabulated quadrupole moment Q (Stone, IAEA, INDC(NDS)-0833, 2021). A site's number counts its element's sites in the structure's order.", "Our tests had no ²H. Where water or a CH₃, NH₃ or NH₄ group turns, a measured coupling is an average, and can be far smaller.", "The remaining notes are on the crystal's structure and ground state.", "The gap in r²SCAN+rVV10 is typically 20 to 30% too narrow, by our tests."], "caution": "Some of these results are doubtful; see the notes after them.", "values": {"sites": {"H1": {"Vzz_1e21_V_per_m2": 2.97, "asymmetry": 0.09, "isotope": "2H", "quadrupole_coupling_size_MHz": 0.205, "highest_NQR_line_MHz": 0.159}, "H2": {"Vzz_1e21_V_per_m2": 2.89, "asymmetry": 0.09, "isotope": "2H", "quadrupole_coupling_size_MHz": 0.2, "highest_NQR_line_MHz": 0.154}, "Si1": {"Vzz_1e21_V_per_m2": -0.99, "asymmetry": 0.15}, "Si2": {"Vzz_1e21_V_per_m2": -0.94, "asymmetry": 0.04}, "O1": {"Vzz_1e21_V_per_m2": 8.72, "asymmetry": 0.32, "Vzz_axis": "along a", "isotope": "17O", "quadrupole_coupling_size_MHz": 5.4, "highest_NQR_line_MHz": 1.59}, "O2": {"Vzz_1e21_V_per_m2": 8.62, "asymmetry": 0.29, "Vzz_axis": "at 21° to its shortest bond (to Si)", "isotope": "17O", "quadrupole_coupling_size_MHz": 5.33, "highest_NQR_line_MHz": 1.58}, "O3": {"Vzz_1e21_V_per_m2": 9.13, "asymmetry": 0.08, "Vzz_axis": "at 13° to its shortest bond (to Si)", "isotope": "17O", "quadrupole_coupling_size_MHz": 5.65, "highest_NQR_line_MHz": 1.69}, "O4": {"Vzz_1e21_V_per_m2": 8.23, "asymmetry": 0.38, "Vzz_axis": "at 24° to its shortest bond (to Si)", "isotope": "17O", "quadrupole_coupling_size_MHz": 5.09, "highest_NQR_line_MHz": 1.49}, "O5": {"Vzz_1e21_V_per_m2": 10.2, "asymmetry": 0.83, "Vzz_axis": "at 19° to the line to its nearest atom, an H", "isotope": "17O", "quadrupole_coupling_size_MHz": 6.28, "highest_NQR_line_MHz": 1.71}, "O6": {"Vzz_1e21_V_per_m2": 10.2, "asymmetry": 0.82, "Vzz_axis": "at 17° to the line to its nearest atom, an H", "isotope": "17O", "quadrupole_coupling_size_MHz": 6.31, "highest_NQR_line_MHz": 1.72}}}, "structure": {"cell": {"a": 15.924, "b": 4.911, "c": 6.016, "beta": 111.9}, "sites": [["H", "4c", 0.1573, 0, 0.4476], ["H", "4c", 0.2264, 0.2832, 0.314], ["Si", "4c", 0.0939, 0.3174, 0.9904], ["Si", "4c", 0.0941, 0.7924, 0.6921], ["O", "2a", 0, 0.4297, 0], ["O", "2b", 0, 0.6754, 0.5], ["O", "4c", 0.0694, 0.0593, 0.8115], ["O", "4c", 0.1398, 0.5582, 0.8899], ["O", "4c", 0.1616, 0.2291, 0.2561], ["O", "4c", 0.1677, 0.8584, 0.5727]], "relaxed_in": "r²SCAN+rVV10", "starting_structure": "a calculated one from the Alexandria database"}, "ground_state": {"method": "r²SCAN+rVV10", "program": "dft", "energy_above_hull_meV_per_atom": 33, "magnetic_order": "none"}, "notes_on_the_results": {"notes": ["By Löwdin's projections, O3's p orbital along the axis of Vzz holds 1.60 electrons, and the two across it 1.82 each on average; O5's p orbital along the axis of Vzz holds 1.52 electrons, and the two across it 1.81 each on average; O6's p orbital along the axis of Vzz holds 1.52 electrons, and the two across it 1.81 each on average. These counts move charge from anions to cations, so they compare only between sites with like neighbours, and to about 0.03 electron. In our tests such counts followed large changes of a gradient, but not always those of about 10%.", "Where the asymmetry is near 1, Vzz's sign and axis say little."]}, "run_times": {"this_property": ["r²SCAN+rVV10 single point with electric field gradients (18 atoms, 200 k-points): 15 s on 16 vCPUs (Intel Xeon).", "r²SCAN+rVV10 single point (18 atoms, 200 k-points): 16 s on 16 vCPUs (Intel Xeon).", "Together these used 8.3 vCPU-minutes."]}}